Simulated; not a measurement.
{"formula": "CuMoO4", "space_group": "P-1", "property": "effective masses", "method": {"name": "r²SCAN without spin–orbit coupling or phonons, as the bare bands' conductivity masses, averaged over each edge's carriers at 300 K", "program": "The DFT code and BoltzTraP2 26.3.1"}, "notes": ["A carrier's mass is the harmonic mean over directions.", "The distance to the next band is the least at one k-point, among the states within 0.1 eV of the edge.", "The moments are held in their order, which a real crystal may have lost at 300 K. Another order, even of nearly the same energy, can halve or double a heavy mass.", "Values are capped at 50 mₑ. A heavier mass is only rough, and the interpolation's noise can make it far too light.", "The remaining notes are on the crystal's structure and ground state.", "A crystal with this formula and space group has been made, but this one began from another, predicted structure, and needn't have the same arrangement of atoms.", "r²SCAN can choose the wrong magnetic order, or give one to a crystal that really has none."], "caution": "Some of these results are doubtful; see the notes after them.", "values": {"electron_mass_mₑ": 13, "electron_masses_by_direction_mₑ": {"at 9° from a": 6.2, "at 14° from the normal to the ab plane": 18, "at 4° from the normal to the ac plane": "over 50"}, "electron_density_of_states_mass_mₑ": 13, "effective_density_of_conduction_states_at_300_K_per_cm3": 1.2e+21, "distance_to_the_next_conduction_band_of_its_spin_eV": 0.0, "hole_mass_mₑ": 15, "hole_masses_by_direction_mₑ": {"at 16° from b": 8.7, "at 11° from c": 14, "at 17° from the normal to the bc plane": "over 50"}, "hole_density_of_states_mass_mₑ": 12, "effective_density_of_valence_states_at_300_K_per_cm3": 1.1e+21, "distance_to_the_next_valence_band_of_its_spin_eV": 0.0}, "structure": {"cell": {"a": 6.315, "b": 7.158, "c": 7.373, "alpha": 74.16, "beta": 73.01, "gamma": 85.3}, "sites": [["Cu", "2i", 0.1857, 0.1869, 0.1611], ["Cu", "2i", 0.1921, 0.8021, 0.499], ["Mo", "2i", 0.218, 0.2348, 0.64], ["Mo", "2i", 0.2205, 0.7685, 0.9947], ["O", "2i", 0.1306, 0.1879, 0.4328], ["O", "2i", 0.1389, 0.8569, 0.7551], ["O", "2i", 0.1442, 0.8071, 0.2485], ["O", "2i", 0.1421, 0.1595, 0.9208], ["O", "2i", 0.2109, 0.5227, 0.0414], ["O", "2i", 0.2186, 0.4816, 0.5907], ["O", "2i", 0.4992, 0.1724, 0.0904], ["O", "2i", 0.5031, 0.8301, 0.4206]], "relaxed_in": "r²SCAN", "starting_structure": "a calculated one from the Open Quantum Materials Database"}, "ground_state": {"method": "r²SCAN", "program": "dft", "energy_above_hull_meV_per_atom": 16, "magnetic_order": "antiferromagnetic"}, "notes_on_the_results": {"notes": ["Electrons: 6.15 mₑ at 9° from a, 17.6 at 14° from the normal to the ab plane and 270 at 4° from the normal to the ac plane, with a harmonic mean of 13.5. Their density-of-states mass, with all bands and valleys, is 12.8 mₑ. At the edge's own wavevector, the next band of its spin lies 0.02 eV higher. Among the states within 0.1 eV of the edge, that vertical distance falls to zero.", "Holes: 8.70 mₑ at 16° from b, 14.5 at 11° from c and 51 at 17° from the normal to the bc plane, with a harmonic mean of 14.8. Their density-of-states mass, with all bands and valleys, is 12.1 mₑ. At the edge's own wavevector, the next band of its spin lies 0.05 eV lower. Among the states within 0.1 eV of the edge, that vertical distance falls to zero.", "The gap of these bands, 1.36 eV, is well under HSE06's, 3.67, but HSE06 can overstate the gaps of such compounds, so either may be the nearer.", "The magnetic cell is twice as large as the crystal's primitive cell. That folds the bands, so the next band can be the same one, brought from another wavevector.", "The remaining notes are on the crystal's structure and ground state.", "The crystal lies 16 meV per atom above another structure of this formula, a measured one (COD 1535336) in space group P-1 too but with its atoms arranged differently.", "Without a U, the gap in r²SCAN of a compound with moments on an open d shell can be several times too narrow."], "on_the_method": {"known_error": "We have no test on magnets or on bands as narrow as its electrons' and holes', whose masses depend strongly on the functional, and whose real carriers often hop as small polarons."}}, "run_times": {"this_property": ["r²SCAN single point with band energies, 8 runs (48 atoms, 72 k-points, spin-polarised): from 52 s (bands at 1 k-point) to 4.0 min (bands at 160 k-points) on 16 vCPUs (AMD EPYC), summing to 21 min.", "BoltzTraP2, band interpolation and Boltzmann transport (48 atoms, 24 bands, 297 irreducible k-points): 4 s on 4 vCPUs (AMD EPYC).", "Together these used 5.7 vCPU-hours."]}}